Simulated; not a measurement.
{"formula": "Sc4TiN4", "space_group": "I4/m", "property": "electric field gradients and quadrupole couplings", "method": {"name": "r²SCAN", "program": "dft", "known_error": "In our tests on 74 crystals, 83 quadrupole couplings of various elements lay typically 10% from the measured ones, and within 25% four times in five, though small ones can be far off."}, "notes": ["The gradients are for atoms at rest. Vzz is the tensor's principal value of largest size. A coupling is the size of eQVzz/h, for the isotope's tabulated quadrupole moment Q (Stone, IAEA, INDC(NDS)-0833, 2021)."], "caution": "Some of these results are doubtful; see the notes after them.", "structure": {"cell": {"a": 7.015, "c": 4.5}, "sites": [["Sc", "8h", 0.1901, 0.3911, 0], ["Ti", "2a", 0, 0, 0], ["N", "8h", 0.0957, 0.7103, 0]], "relaxed_in": "r²SCAN", "starting_structure": "a calculated one from the Alexandria database"}, "values": {"sites": {"Sc": {"Vzz_1e21_V_per_m2": 1.25, "asymmetry": 0.09, "Vzz_axis": "at right angles to c (towards a neighbouring N)", "isotope": "45Sc", "quadrupole_coupling_size_MHz": 6.65, "highest_NQR_line_MHz": 1.42}, "Ti": {"Vzz_1e21_V_per_m2": 8.44, "asymmetry": 0.0, "isotope": "49Ti", "quadrupole_coupling_size_MHz": 50.4, "highest_NQR_line_MHz": 10.8}, "N": {"Vzz_1e21_V_per_m2": -1.42, "asymmetry": 0.28, "isotope": "14N", "quadrupole_coupling_size_MHz": 0.7, "highest_NQR_line_MHz": 0.574}}}, "ground_state": {"method": "r²SCAN", "program": "dft", "energy_above_hull_meV_per_atom": 69, "magnetic_order": "none"}, "notes_on_the_results": {"notes": ["Among the atoms of Sc, Vzz lies along 2 different directions.", "At Ti and N, a coarser mesh of k-points may change the gradient by up to a quarter, or by 0.04 × 10²¹ V/m² where it is small."]}, "run_times": {"this_property": ["r²SCAN single point with electric field gradients, 2 runs (9 atoms): 8 s (2,048 k-points) and 10 s (4,000 k-points) on 16 vCPUs (AMD EPYC)."]}}